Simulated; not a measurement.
{"material": "amorphous Zn₇₉In₁₃Mg₈ oxide", "nominal_atomic_percent": {"In": 6.3, "Mg": 3.87, "O": 51.57, "Zn": 38.26}, "how_its_cells_were_made": "The learned potential PET-MAD-S 1.6 cooled 6 melts of about 100 atoms (starting temperature 2200 to 2800 K) at 50 to 150 K/ps, with its pressure corrected to DFT's, to 45% of their starting temperature, and then to 300 K in a few ps. VASP, in r²SCAN+rVV10 without spin, then relaxed each glass's atoms and volume at 0 K. Springs kept the hot anions from pairing. So fast a quench leaves more disorder than a real glass has, and the composition may really crystallise or unmix.", "cell": "Number 5 of 6. One cell's values scatter about the glass's.", "atoms_in_the_cell": {"In": 6, "Mg": 4, "O": 50, "Zn": 37}, "structure": {"method": "A learned potential's quench, last relaxed in r²SCAN+rVV10 by our DFT code.", "cubic_cell_side_angstrom": 10.655, "positions_angstrom": {"In": [[3.35, 4.45, 1.42], [8.2, 6.04, 0.5], [0.03, 8.75, 2.03], [10.31, 1.68, 8.52], [9.44, 8.35, 9.2], [4.42, 9.84, 9.45]], "Mg": [[7.2, 9.64, 1.01], [3.18, 10.23, 4.96], [9.08, 8.41, 6.04], [1.12, 8.02, 4.72]], "O": [[1.52, 2.65, 9.24], [9.42, 6.9, 2.01], [5.72, 3.61, 4.01], [5.06, 9.57, 5.68], [1.56, 10.26, 1.48], [1.26, 4.97, 0.98], [0.75, 6.36, 5.67], [0.08, 4.42, 3.93], [2.28, 3.8, 6.37], [2.42, 8.71, 6.1], [9.63, 6.17, 9.57], [6.92, 8.78, 2.86], [3.64, 4.49, 9.73], [8.82, 2.04, 4.44], [5.02, 2.21, 8.67], [3.34, 5.45, 3.59], [4.59, 7.84, 8.61], [5.31, 6.3, 6.14], [5.19, 9.2, 0.67], [8.25, 10.13, 5.56], [10.58, 8.62, 7.44], [7.97, 7.7, 7.58], [10.55, 2.12, 1.59], [0.5, 0.96, 6.78], [1.92, 6.17, 8.7], [8.34, 4.04, 1.77], [5.61, 0.87, 3.03], [2.86, 2.68, 2.45], [9.64, 3.3, 9.73], [10.07, 10.61, 9.72], [3.65, 1.45, 5.43], [8.41, 6.8, 5.0], [8.48, 4.6, 6.67], [1.34, 0.73, 4.32], [8.35, 1.73, 7.91], [5.29, 3.51, 1.04], [3.65, 9.12, 3.29], [1.31, 7.35, 2.92], [6.2, 10.13, 8.42], [3.76, 6.56, 0.96], [6.43, 1.74, 6.02], [7.2, 4.66, 9.76], [10.23, 9.1, 4.28], [9.0, 10.03, 1.84], [7.66, 8.13, 10.41], [6.62, 6.18, 1.99], [4.0, 0.79, 0.26], [0.46, 8.22, 10.59], [7.31, 1.17, 0.27], [2.51, 10.42, 8.83]], "Zn": [[1.23, 7.17, 7.31], [4.74, 2.07, 6.81], [7.2, 6.23, 6.46], [5.51, 1.58, 1.19], [1.78, 2.08, 5.69], [9.73, 5.37, 5.33], [2.29, 4.25, 8.24], [6.86, 1.24, 8.95], [6.55, 8.14, 8.74], [4.37, 7.97, 6.55], [1.86, 4.92, 4.84], [8.85, 4.7, 8.54], [4.21, 2.28, 3.74], [5.52, 9.58, 3.81], [3.2, 1.85, 9.54], [3.19, 7.27, 2.75], [0.81, 6.32, 10.31], [6.89, 1.83, 4.13], [5.45, 3.91, 9.71], [3.67, 6.46, 9.61], [8.11, 2.7, 6.29], [7.86, 7.08, 3.24], [9.43, 0.83, 0.71], [0.55, 3.37, 0.22], [1.46, 1.34, 2.5], [1.38, 9.95, 7.3], [0.26, 5.73, 2.52], [8.4, 9.81, 3.68], [9.6, 3.11, 3.01], [1.24, 10.01, 10.24], [4.86, 5.15, 4.75], [5.47, 7.45, 1.27], [10.13, 0.46, 5.08], [8.01, 3.06, 0.13], [3.53, 10.08, 1.63], [6.61, 10.47, 6.48], [6.5, 4.27, 2.38]]}}, "density": {"method": "The volume that VASP's r²SCAN+rVV10 gave after the learned potential's quench.", "known_error": "It was 4% from the measured density (root mean square) in 45 oxide glasses and dense films.", "g_per_cm3": 5.5}, "thermal_conductivity": {"method": "Calculated by the harmonic theory of Allen and Feldman, in r²SCAN+rVV10 without spin, by our plane-wave PAW DFT code. That relaxed the cell's atoms again at its volume, to 0.003 eV/Å, and found its force constants by perturbation theory, at 500 eV and Γ. They were interpolated to 4×4×4 wavevectors, with the long-ranged forces of the Born charges. A mode's diffusivity sums its couplings to the others by the heat flux, and we gave that sum's delta function a Gaussian's standard deviation of 1 meV, which is four spacings of the lower half of the modes. The modes have Bose–Einstein statistics, and the structure is frozen at every temperature. Anharmonicity, the long free paths of sound waves, any electrons' heat and a film's interfaces are left out.", "known_error": "It usually reads low, and it failed its check on films. For about 55 bulk oxide glasses at room temperature, it gave a median 0.8 of the measured value, and 0.65 to 1.1 for eight in ten. About a quarter of those were measured as diffusivities, which we multiplied by our own heat capacities. For 19 oxide and nitride films the median was 0.8 too, but that range was 0.5 to 1.6, and it predicted the changes between one laboratory's films no better than assuming none. In–Zn and In–Ga–Zn oxides read 0.45 to 0.75, and no oxide of Hf or Zr could be checked. Other temperatures are nearly unchecked, and the cold values can be much lower still, as Si₃N₄'s was at 100 K.", "at_300_k_w_per_m_k": 0.776, "along_x_y_and_z_at_300_k_w_per_m_k": [0.8, 0.751, 0.777], "by_temperature_w_per_m_k": {"100 K": 0.466, "150 K": 0.594, "200 K": 0.68, "250 K": 0.737, "300 K": 0.776, "400 K": 0.822, "500 K": 0.846, "600 K": 0.861}}, "dielectric_response": {"method": "Perturbation theory in r²SCAN+rVV10 by our DFT code, on a shifted 2×2×2 mesh, with the ions' part from the harmonic modes at Γ. One soft mode can dominate that part in a cell.", "known_error": "These weren't themselves checked against measurements. In 356 oxide cells both constants were a median 2% above those of a method in VASP, whose static constant erred by about 25% against measured oxides. That one was 1.6 to 1.8 times too high for five of nine films with much La or Zr, and only 0.4 to 0.6 of the four highest measured constants, those of Nb₂O₅, SrTa₂O₆, LaLuO₃ and a bismuth borate.", "electronic_dielectric_constant": 4.27, "static_dielectric_constant": 11.8, "mean_born_charges_e": {"In": 3.16, "Mg": 2.05, "O": -2.06, "Zn": 2.05}}, "notes_on_the_results": {"remarks": ["2 of the 6 melts showed Bragg peaks at first, and ended amorphous only when cooled again, faster."]}, "run_times": ["r²SCAN+rVV10 relaxation, perturbation theory with a field and Allen–Feldman sums in our DFT code (97 atoms): 616 s on 16 vCPUs (AMD EPYC)."]}